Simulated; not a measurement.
{"material": "amorphous SiO₂/largely crystalline HfO₂ with an oxide layer of 75% Ge and 25% Pr", "family": "dipole layers between amorphous silica and largely crystalline hafnia", "design": {"dopant": "Ge", "codopant": "Pr", "share": 25}, "added_cations_1e14_per_cm2": {"Ge": 5.44, "Pr": 1.81}, "method": "Learned potentials made this structure. NEP89 quenched the two films, and PET-MAD relaxed them, and then, with every mass set to 25 u, melted the middle of the stack at 5000 K, held it at 3200 K for 4.5 ps, cooled it to 1400 K in 9 ps and then to 100 K, and relaxed it. r²SCAN in our DFT code at 500 eV (PAW, Γ point, dipole correction) then relaxed it for up to 12 steps, towards 0.12 eV/Å. Atoms tagged 0 stayed where the potentials put them, and those tagged 2 moved as one body. The undoped stacks' and crystalline oxides' values were calculated beforehand in our DFT code, with the same PAW files. A threshold shift is the vacuum step of a blank, which is the same stack with a layer of HfO₂, less this stack's. The learned potential is poor for open 4f shells, so it melted La in place of Pr, and only the DFT relaxation tells the two apart. There Pr is trivalent, with its 4f electrons held in the core, so their levels are left out of the gap.", "check_against_measurements": "This method missed its check: for six elements, differences between mean shifts were 0.32 V off, where 0.25 was allowed and predicting no change gives 0.44. That supports a large change's direction, and not its size. The other quantities are unchecked. No measured shift was compared for Ge. No measured shift was compared for Pr.", "limits": "There is no silicon channel, gate metal or fixed charge, and the layer was put at the interface by hand. The potentials have no explicit long-range electrostatics. PET-MAD's energies favour large dipoles more than r²SCAN's do, so it probably exaggerates differences between layers. The slab's free faces can set its gap. The melt's height is fixed by an assumed volume for each oxide, which the added thickness mostly repeats.", "note": "This is one small glass. Its step scatters from glass to glass by 0.6 to 1.2 V, depending on the layer, so only the mean of many is a prediction. A state's shares are as our DFT code divides it among the atoms, and another division would give other shares.", "caution": "Some of these results are doubtful; see the notes after them.", "zero_of_the_shifts": "The blank only adds HfO₂ to HfO₂, which should shift nothing, yet its vacuum step lies 0.26 ± 0.05 V from that of the stack with no layer, for an unknown cause. So the zero of these shifts is unsure by about that much, and those from the blank were mostly more negative than the measured ones. This layer's mean shift is negative from the blank and positive from the stack with no layer, so the calculation doesn't show which way it moves a threshold.", "threshold_shift_of_all_cells_V": {"mean": -0.194, "standard_error": 0.071, "cells": 126, "mean_from_the_stack_with_no_layer": 0.079}, "r2SCAN": {"vacuum_step_hafnia_less_silica_eV": -0.383, "slab_gap_eV": 3.537, "highest_filled_state_shares": {"O": 0.95, "Si": 0.0, "Hf": 0.03, "Pr": 0.0, "Ge": 0.01}, "lowest_empty_state_shares": {"O": 0.59, "Si": 0.02, "Hf": 0.09, "Pr": 0.02, "Ge": 0.28}, "threshold_shift_V": -1.616, "largest_force_left_eV_per_angstrom": 0.116, "dopants": {"Ge": {"effective_coordination_number": 4.04, "oxygen_bond_angstrom": 1.777, "share_of_its_oxygens_on_Si": 0.0, "share_of_its_oxygens_on_Hf": 0.76}, "Pr": {"effective_coordination_number": 4.76, "oxygen_bond_angstrom": 2.392, "share_of_its_oxygens_on_Si": 0.11, "share_of_its_oxygens_on_Hf": 0.78}}, "Si_O_Si_bridges": 47, "oxygens_on_one_Si": 2, "O_O_bonds": 0}, "HSE06_on_that_structure": {"vacuum_step_hafnia_less_silica_eV": -0.408, "slab_gap_eV": 4.622}, "structure_from_the_learned_potentials": {"cell_angstrom": [10.5, 10.5, 29.0], "elements": "O O O O Si O O Si O O O Si O O Si O O Si O O O O O O O O O O Si O Si O Si O O Si O Si O O O O Si O Si O O Si O O Si Si Si O O Si O O O O O Si Si O Si Si O Si Si Si O O O O O O O O O O O Hf Hf O Hf Hf O O O O O O O O O O O O O Hf O Hf O Hf O O O Hf O O O O Hf O O O O O Hf O Hf O Hf Hf Hf Hf Hf Hf Hf Hf O O O Hf Hf O O Hf O O O Hf O Hf Pr O Ge O O Pr O O Ge O Ge O Ge O O O Ge O O O Ge O O", "tags": "10111101010011110011001101001001100010001001010101010111000000010100100111211111222121211122212122222212121112221111221211211111212212222222111211111111111111111111111", "positions_angstrom": [[1.037, 1.926, 9.767], [8.316, 8.392, 5.334], [4.878, 3.784, 11.557], [1.312, 0.389, 11.886], [1.214, 1.944, 11.379], [8.78, 4.76, 12.147], [6.318, 6.711, 5.155], [4.068, 2.342, 11.492], [1.421, 1.264, 5.409], [6.552, 0.47, 10.42], [6.534, 1.057, 5.834], [5.37, 5.598, 5.847], [4.706, 9.256, 10.205], [4.42, 5.033, 9.372], [8.899, 8.747, 11.256], [10.467, 2.703, 12.048], [9.181, 1.003, 5.476], [1.27, 0.757, 8.706], [8.572, 10.152, 11.958], [7.958, 2.276, 11.637], [0.269, 9.429, 5.61], [5.67, 9.144, 5.642], [8.284, 7.441, 12.072], [3.284, 7.393, 9.074], [2.613, 5.385, 7.45], [6.659, 5.588, 10.879], [7.86, 4.992, 8.012], [8.038, 2.604, 7.192], [5.073, 5.242, 10.834], [3.978, 0.631, 5.61], [2.709, 4.539, 6.066], [9.09, 6.181, 9.96], [3.778, 7.958, 10.524], [3.137, 3.019, 6.363], [5.168, 0.045, 7.908], [8.206, 8.943, 8.234], [1.298, 9.842, 9.495], [0.126, 0.5, 5.993], [1.202, 4.577, 5.474], [2.591, 0.856, 7.779], [2.525, 2.812, 11.651], [9.595, 8.329, 7.656], [6.825, 8.054, 5.917], [4.425, 6.688, 11.339], [2.78, 1.459, 6.278], [4.258, 1.494, 10.067], [8.992, 4.563, 5.672], [8.157, 5.991, 11.289], [10.44, 6.802, 5.682], [6.738, 0.665, 13.269], [10.389, 5.257, 6.154], [1.304, 9.479, 11.074], [3.793, 6.082, 8.291], [10.494, 8.584, 11.412], [9.336, 3.643, 9.821], [7.384, 0.776, 11.795], [3.939, 5.173, 5.178], [8.042, 10.459, 7.669], [7.034, 8.044, 7.546], [0.086, 0.824, 7.605], [4.993, 6.322, 7.248], [9.786, 8.22, 6.04], [7.77, 4.099, 6.662], [8.218, 8.813, 9.814], [9.235, 4.966, 8.881], [5.158, 0.204, 9.575], [6.305, 4.276, 6.004], [5.329, 0.082, 6.284], [9.135, 3.342, 11.41], [7.97, 1.132, 6.557], [10.423, 5.112, 7.789], [2.551, 8.525, 11.414], [4.607, 7.201, 20.122], [9.778, 3.148, 19.964], [5.754, 7.135, 23.79], [8.509, 8.927, 19.13], [4.598, 3.7, 20.169], [7.101, 3.728, 19.887], [6.997, 0.4, 20.006], [4.22, 1.93, 18.27], [8.516, 1.884, 22.028], [1.796, 8.88, 23.417], [4.383, 0.132, 22.317], [4.868, 1.091, 15.638], [9.63, 3.634, 22.317], [8.563, 3.649, 18.419], [5.794, 5.378, 21.834], [1.161, 8.919, 15.056], [1.758, 10.146, 18.996], [7.262, 6.952, 19.773], [8.196, 7.13, 23.843], [2.944, 0.131, 23.841], [3.267, 5.382, 22.029], [6.512, 3.735, 15.651], [0.503, 7.133, 23.789], [1.629, 2.809, 18.066], [5.754, 3.631, 23.792], [0.546, 8.88, 21.832], [2.944, 3.631, 23.845], [1.796, 5.381, 23.417], [8.195, 0.131, 23.841], [7.048, 8.88, 23.418], [10.465, 1.16, 17.797], [1.796, 1.879, 23.417], [1.998, 5.506, 17.836], [0.544, 5.382, 21.83], [10.02, 0.287, 20.284], [0.142, 8.98, 19.714], [2.891, 8.841, 17.008], [3.267, 1.883, 22.028], [8.518, 8.881, 22.028], [8.516, 5.382, 22.027], [4.97, 10.478, 14.043], [9.925, 7.084, 20.225], [5.634, 6.644, 15.814], [10.324, 6.404, 15.854], [8.195, 3.633, 23.844], [5.794, 1.873, 21.835], [3.444, 8.739, 19.059], [0.544, 1.872, 21.833], [5.973, 5.46, 19.755], [4.472, 10.158, 20.058], [7.047, 1.88, 23.419], [6.578, 9.016, 19.84], [0.823, 10.012, 16.854], [0.981, 5.717, 19.703], [3.309, 3.931, 18.519], [8.757, 7.043, 18.324], [4.381, 3.633, 22.321], [5.946, 1.974, 19.575], [2.944, 7.131, 23.842], [5.795, 8.879, 21.834], [1.9, 7.567, 19.72], [9.633, 0.132, 22.316], [7.047, 5.381, 23.419], [3.267, 8.881, 22.027], [0.504, 3.633, 23.786], [4.382, 7.133, 22.318], [5.754, 0.132, 23.79], [0.503, 0.132, 23.789], [1.939, 3.981, 20.077], [0.743, 1.831, 19.697], [7.418, 5.33, 17.783], [9.632, 7.132, 22.315], [7.638, 1.56, 15.796], [1.1, 3.886, 15.553], [1.3, 5.534, 16.157], [0.009, 8.381, 17.741], [7.187, 2.127, 17.936], [9.418, 8.223, 14.843], [9.365, 3.033, 16.577], [2.581, 6.406, 15.265], [2.711, 8.14, 15.357], [3.62, 3.638, 16.436], [3.645, 1.932, 16.538], [6.422, 9.442, 15.222], [6.235, 8.196, 16.427], [7.932, 7.782, 16.623], [5.558, 8.695, 17.996], [9.59, 10.316, 15.73], [0.62, 2.554, 16.637], [2.015, 1.235, 16.084], [9.891, 5.302, 18.491], [4.93, 5.178, 18.01], [6.033, 5.078, 16.569], [3.844, 8.869, 14.261], [4.3, 1.274, 12.67]]}, "structure_after_r2SCAN": {"cell_angstrom": [10.5, 10.5, 29.0], "elements": "O O O O Si O O Si O O O Si O O Si O O Si O O O O O O O O O O Si O Si O Si O O Si O Si O O O O Si O Si O O Si O O Si Si Si O O Si O O O O O Si Si O Si Si O Si Si Si O O O O O O O O O O O Hf Hf O Hf Hf O O O O O O O O O O O O O Hf O Hf O Hf O O O Hf O O O O Hf O O O O O Hf O Hf O Hf Hf Hf Hf Hf Hf Hf Hf O O O Hf Hf O O Hf O O O Hf O Hf Pr O Ge O O Pr O O Ge O Ge O Ge O O O Ge O O O Ge O O", "tags": "10111101010011110011001101001001100010001001010101010111000000010100100111211111222121211122212122222212121112221111221211211111212212222222111211111111111111111111111", "positions_angstrom": [[0.999, 1.93, 9.745], [8.316, 8.392, 5.334], [4.893, 3.862, 11.547], [1.375, 0.455, 11.866], [1.228, 2.003, 11.35], [8.756, 4.748, 12.124], [6.318, 6.711, 5.155], [4.038, 2.468, 11.371], [1.421, 1.264, 5.409], [6.497, 0.484, 10.412], [6.534, 1.057, 5.834], [5.37, 5.598, 5.847], [4.574, 9.36, 10.201], [4.421, 5.058, 9.377], [8.83, 8.787, 11.272], [10.479, 2.724, 12.057], [9.181, 1.003, 5.476], [1.27, 0.757, 8.706], [8.364, 10.103, 12.064], [8.008, 2.251, 11.502], [0.269, 9.429, 5.61], [5.67, 9.144, 5.642], [8.28, 7.448, 12.066], [3.289, 7.412, 9.045], [2.613, 5.385, 7.45], [6.666, 5.65, 10.842], [7.86, 4.992, 8.012], [8.038, 2.604, 7.192], [5.082, 5.316, 10.831], [3.978, 0.631, 5.61], [2.709, 4.539, 6.066], [9.097, 6.191, 9.951], [3.726, 8.003, 10.503], [3.137, 3.019, 6.363], [5.168, 0.045, 7.908], [8.206, 8.943, 8.234], [1.295, 9.852, 9.498], [0.126, 0.5, 5.993], [1.202, 4.577, 5.474], [2.591, 0.856, 7.779], [2.5, 2.956, 11.504], [9.595, 8.329, 7.656], [6.825, 8.054, 5.917], [4.438, 6.765, 11.307], [2.78, 1.459, 6.278], [4.271, 1.631, 9.943], [8.992, 4.563, 5.672], [8.166, 6.0, 11.282], [10.44, 6.802, 5.682], [6.602, 0.962, 13.223], [10.389, 5.257, 6.154], [1.288, 9.528, 11.089], [3.793, 6.082, 8.291], [10.422, 8.731, 11.441], [9.385, 3.656, 9.805], [7.298, 0.839, 11.79], [3.939, 5.173, 5.178], [8.042, 10.459, 7.669], [7.034, 8.044, 7.546], [0.086, 0.824, 7.605], [4.993, 6.322, 7.248], [9.786, 8.22, 6.04], [7.77, 4.099, 6.662], [8.198, 8.85, 9.814], [9.235, 4.966, 8.881], [5.108, 0.269, 9.557], [6.305, 4.276, 6.004], [5.329, 0.082, 6.284], [9.159, 3.35, 11.386], [7.97, 1.132, 6.557], [10.423, 5.112, 7.789], [2.466, 8.483, 11.393], [4.303, 7.553, 19.851], [9.459, 3.483, 19.66], [5.438, 7.497, 23.515], [8.199, 9.272, 18.85], [4.283, 4.061, 19.901], [6.791, 4.068, 19.631], [6.707, 0.739, 19.792], [3.913, 2.272, 18.029], [8.201, 2.245, 21.753], [1.481, 9.242, 23.142], [4.067, 0.494, 22.042], [4.636, 1.32, 15.487], [9.314, 3.995, 22.042], [8.225, 3.99, 18.14], [5.479, 5.74, 21.559], [0.906, 9.209, 14.777], [1.471, 10.441, 18.705], [6.953, 7.294, 19.554], [7.88, 7.491, 23.568], [2.628, 0.493, 23.566], [2.952, 5.744, 21.754], [6.262, 4.045, 15.396], [0.187, 7.495, 23.514], [1.332, 3.135, 17.792], [5.438, 3.993, 23.517], [0.23, 9.241, 21.557], [2.628, 3.993, 23.57], [1.48, 5.743, 23.142], [7.879, 0.492, 23.566], [6.733, 9.242, 23.143], [10.209, 1.449, 17.53], [1.481, 2.241, 23.142], [1.669, 5.805, 17.546], [0.229, 5.744, 21.555], [9.733, 0.63, 20.01], [-0.167, 9.327, 19.423], [2.59, 9.092, 16.755], [2.951, 2.244, 21.753], [8.203, 9.242, 21.753], [8.2, 5.744, 21.752], [4.794, 10.659, 13.947], [9.623, 7.435, 19.951], [5.314, 6.926, 15.544], [10.048, 6.651, 15.523], [7.879, 3.994, 23.569], [5.479, 2.235, 21.56], [3.146, 9.063, 18.799], [0.228, 2.234, 21.558], [5.654, 5.799, 19.482], [4.182, 10.508, 19.769], [6.731, 2.241, 23.144], [6.28, 9.366, 19.591], [0.582, 10.32, 16.581], [0.668, 6.052, 19.426], [2.998, 4.256, 18.255], [8.429, 7.355, 18.116], [4.066, 3.994, 22.046], [5.65, 2.3, 19.334], [2.628, 7.493, 23.567], [5.479, 9.241, 21.559], [1.593, 7.885, 19.438], [9.317, 0.494, 22.04], [6.731, 5.743, 23.144], [2.951, 9.243, 21.752], [0.188, 3.995, 23.511], [4.066, 7.495, 22.043], [5.438, 0.494, 23.515], [0.187, 0.493, 23.514], [1.629, 4.322, 19.813], [0.424, 2.189, 19.43], [7.059, 5.66, 17.55], [9.317, 7.494, 22.04], [7.443, 1.81, 15.592], [0.839, 4.136, 15.258], [1.008, 5.791, 15.855], [-0.316, 8.72, 17.432], [6.886, 2.434, 17.706], [9.14, 8.538, 14.664], [9.093, 3.336, 16.334], [2.306, 6.652, 14.973], [2.423, 8.377, 15.12], [3.391, 3.952, 16.15], [3.395, 2.248, 16.288], [6.262, 9.66, 14.989], [5.965, 8.429, 16.196], [7.655, 8.013, 16.377], [5.285, 9.014, 17.722], [9.348, 10.698, 15.439], [0.345, 2.827, 16.363], [1.78, 1.534, 15.819], [9.565, 5.636, 18.23], [4.587, 5.529, 17.743], [5.681, 5.349, 16.303], [3.628, 9.092, 14.09], [4.183, 1.353, 12.494]]}, "notes_on_the_results": {"known_limit": "Where our DFT code holds a lanthanide's 4f shell in the core, it uses pslibrary's PAW files with an added f projector. That projector was set by agreement with VASP, so a repeat in VASP isn't wholly independent. "}, "run_times": ["melt and quench of 2 cells with the learned potential PET-MAD, 64 runs (167 atoms): 2,354 to 7,652 s each on 4 vCPUs (AMD EPYC, Intel Xeon).", "r²SCAN relaxation in our DFT code, 128 runs (167 atoms): 115 to 1,089 s each on 16 vCPUs (AMD EPYC, Intel Xeon).", "HSE06 single point in our DFT code, 4 runs (167 atoms): 449 to 905 s each on 16 vCPUs (AMD EPYC, Intel Xeon)."]}